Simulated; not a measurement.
{"formula": "Sr4Cr3O10", "space_group": "I4/mmm", "property": "refractive index and optical absorption", "method": {"name": "r²SCAN+U by independent particles, moved to HSE06's gap, without excitons, local fields, phonons or spin–orbit coupling", "program": "dft", "known_error": "We have no test on magnets, and in our tests on 54 other crystals with direct gaps over 1.2 eV, it missed the refractive index measured below the gap by 3% on average."}, "notes": ["HSE06 can hold up moments and open a false gap in a compound that is really a metal, as many with one d electron or a mixed valence are.", "The onsets share the error of HSE06's gap. In our tests on 44 magnetic insulators of 3d metals, HSE06 missed the measured gap, mostly an edge of absorption, by 0.7 eV on average, and was usually too wide.", "The remaining notes are on the crystal's structure and ground state.", "r²SCAN+U can choose the wrong magnetic order, or give one to a crystal that really has none."], "caution": "Some of these results are doubtful; see the notes after them.", "values": {"refractive_index_at_long_wavelengths": 2.45, "electronic_permittivity": 6.02, "refractive_index_at_589_nm": 2.9, "refractive_index_at_589_nm_by_polarisation": {"across c": 2.4, "along c": 3.7}, "birefringence_at_long_wavelengths": 0.575, "birefringence_at_589_nm": 1.308, "abbe_number": null, "onset_of_direct_absorption_at_1_per_μm_eV": 2.42, "onset_above_band_gap_eV": 0.37, "onset_of_direct_absorption_at_10_per_μm_eV": 2.48, "direct_absorption_at_589_nm_per_μm": 0.011, "efficiency_of_an_ideal_solar_cell_0.5_μm_thick_by_direct_absorption_percent": 12.7}, "structure": {"cell": {"a": 3.858, "c": 27.247}, "sites": [["Sr", "4e", 0, 0, 0.2998], ["Sr", "4e", 0, 0, 0.4324], ["Cr", "2a", 0, 0, 0], ["Cr", "4e", 0, 0, 0.1384], ["O", "4c", 0, 0.5, 0], ["O", "4e", 0, 0, 0.0685], ["O", "4e", 0, 0, 0.2074], ["O", "8g", 0, 0.5, 0.1374]], "relaxed_in": "r²SCAN+U (U = 1 eV on Cr)", "starting_structure": "a calculated one from the Open Quantum Materials Database"}, "ground_state": {"method": "r²SCAN+U", "program": "dft", "energy_above_hull_meV_per_atom": 20, "magnetic_order": "antiferromagnetic"}, "notes_on_the_results": {"notes": ["Every transition is moved up by 1.73 eV, which makes the least direct gap 2.08 eV, as in HSE06. The band gap in HSE06 is 2.05 eV, and without phonons nothing is absorbed between the two.", "The transition across r²SCAN+U's least direct gap is forbidden or nearly so: its Kane energy 2|p|²/m is under 0.01 eV. No transition at that point up to 3.0 eV higher has a mean Kane energy of 1 eV.", "Direct absorption that is under 1 per μm, but can still matter in a thick piece, begins at the least direct gap of 2.08 eV.", "The polarisations' onsets lie close together: their spread, from where one reaches 1 per μm to where all do, is 0.04 eV.", "Up to 9 eV, the mean ε₂, smoothed, has 5 peaks, of which the lowest in energy and the most prominent are 12 at 2.6 eV, 4.0 at 3.8 eV, 7.0 at 5.4 eV and 4.2 at 8.4 eV.", "Light of 589 nm lies above the direct gap, so the index there is the real part of a complex one, which we haven't tested and which can change fast with the wavelength. The mean index rises by 1.6062 from 656 to 486 nm, for an Abbe number of 1.2, which doesn't count, since the crystal absorbs at or near those wavelengths.", "Sunlight (AM1.5G) offers 13.5 mA/cm² above the band gap of 2.05 eV, of which a film 500 nm thick on a mirror, with no reflection at its front, absorbs 7.9. With only the radiative loss of a perfect absorber with that gap, a film's efficiency would be 12.7%. That is as uncertain as the absorption near the edge.", "The shift exceeds the gap that it corrects, so the strength of the absorption near the edge is uncertain. Where that absorption is strong, the index is uncertain too, even at long wavelengths. In a magnet one shift for all transitions is crude, and those within an ion's own shell, which colour many such crystals, are missing.", "The remaining notes are on the crystal's structure and ground state.", "In our tests on oxides of tetravalent or pentavalent Cr, so narrow a gap in r²SCAN with a U was typically a quarter of HSE06's. So it may be several times too narrow, though the only one that we could set against measurement was too wide."]}, "run_times": {"this_property": ["HSE06 single point with band energies (34 atoms, 36 k-points, bands at 2 k-points, spin-polarised): 7.7 min on 32 vCPUs (AMD EPYC).", "r²SCAN+U single point with independent-particle optics, 2 runs (34 atoms, 100 k-points, spin-polarised): 32 s (1 k-point for the optics, 109 empty bands) and 66 min (162 empty bands) on 16 vCPUs (AMD EPYC).", "Together these used 22 vCPU-hours."]}}